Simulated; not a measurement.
{"formula": "Bi3Se2S2", "space_group": "C2/m", "property": "surface energy and work function", "of": {"face": "(1 1 0)", "termination": "Se, with Bi at 0.43 Å beneath it as cut"}, "method": {"name": "r²SCAN+rVV10 on a slab", "program": "dft", "known_error": "In our r²SCAN tests, work functions were 0.2 eV too low on average and up to 0.7 (37 faces of 16 crystals), and five elements' mean surface energies within 21% of measurement; compounds' are untested."}, "notes": ["The surface stress is rough: in our test on one face of a metal, it went from 0.8 to 1.9 N/m with the mesh and the thickness.", "The cut breaks 8.2 Bi–Se (2.97 to 3.11 Å) and 4.1 Bi–S (2.78 Å) bonds per nm², for the two new faces together.", "The slab is bare and stoichiometric. A learned potential (PET-OMat) chose its cut and starting positions, from which r²SCAN+rVV10 relaxed it. A reconstruction may have been missed, and no other thickness was tried.", "The values leave out spin–orbit coupling."], "caution": "Some of these results are doubtful; see the notes after them.", "structure": {"cell": {"a": 15.327, "b": 4.404, "c": 6.86, "beta": 117.63}, "sites": [["Bi", "2a", 0, 0, 0], ["Bi", "4i", 0.2707, 0, 0.2858], ["Se", "4i", 0.3721, 0, 0.0118], ["S", "4i", 0.1331, 0, 0.4567]], "relaxed_in": "r²SCAN+rVV10", "starting_structure": "a calculated one from the Alexandria database", "slab": {"atoms": 28, "thickness_A": 16.8, "surface_cell": {"a": 6.86, "b": 7.87, "gamma": 65.1}}}, "values": {"surface_energy_J_per_m2": 0.15, "work_function_eV": null, "tensile_surface_stress_averaged_over_directions_N_per_m": -0.2, "outer_atoms_move_out_from_slab_middle_A": {"Se": -0.2}}, "ground_state": {"method": "r²SCAN+rVV10", "program": "dft", "energy_above_hull_meV_per_atom": 134, "magnetic_order": "none"}, "notes_on_the_results": {"notes": ["The crystal has next to no gap, but the slab has one of 1.25 eV, and its Fermi level is taken at the middle of that. So its levels are unreliable, and aren't given as values.", "Relaxing moves Bi atoms by up to 1.6 Å, so the values are of a face that has rearranged, and may no longer end as it was cut.", "The atoms of so soft a crystal can stay where the learned potential left them, with forces under the limit, so the outer atoms' moves are unsure."]}, "run_times": {"this_property": ["The learned potential PET-OMat, first guess at the structure, which DFT may not use (7 atoms): 14 s on 4 vCPUs (AMD EPYC).", "The learned potential PET-OMat, screening and relaxations of candidate slabs, 3 runs (at most 112 atoms): from 37 s (1 face) to 3.4 min (15 faces) on 16 vCPUs, summing to 5.7 min.", "r²SCAN+rVV10 relaxation in a fixed cell, 3 runs (cell with vacuum): from 81 s (28 atoms, 30 k-points, 9 steps) to 2.2 min (28 atoms, 27 k-points, 8 steps) on 16 vCPUs, summing to 5.1 min.", "r²SCAN+rVV10 single point, 5 runs: from 21 s (7 atoms, 1,001 k-points) to 81 s (28 atoms, 65 k-points, cell with vacuum) on 16 vCPUs (AMD EPYC), summing to 3.2 min.", "r²SCAN+rVV10 single point (7 atoms, 896 k-points): 70 s on 4 vCPUs (Intel Xeon Platinum 8488C).", "r²SCAN+rVV10 single point with band energies (28 atoms, 56 k-points, bands at 20 k-points, cell with vacuum): 62 s on 16 vCPUs (AMD EPYC).", "Together these used 4.1 vCPU-hours.", "These runs were for 3 cuts of its faces together."]}}